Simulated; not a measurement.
{"formula": "Ba2CdUO6", "space_group": "Fm-3m", "property": "refractive index and optical absorption", "method": {"name": "r²SCAN with spin–orbit coupling, by independent particles, with the shift that would give HSE06's gap without the coupling, and without excitons, local fields or phonons", "program": "dft", "known_error": "In our tests it missed 15 measured gaps of compounds of Tl, Pb or Bi by 0.4 eV on average, mostly too low, and eight refractive indices were 4% too high."}, "notes": ["Each transition is smeared by 0.1 eV, which limits how well an onset is placed.", "The remaining notes are on the crystal's structure and ground state.", "A real form can lie above another if it is made at high pressure or temperature. DFT can also misrank two forms, as r²SCAN puts rutile above anatase, and hcp Co above bcc.", "Where empty 5f levels set the gap, that in r²SCAN can be far narrower than a hybrid functional's, and we haven't tested it against measurement.", "With spin–orbit coupling a gap in r²SCAN is usually too narrow, so it needn't be nearer the real one than the gap without."], "caution": "Some of these results are doubtful; see the notes after them.", "structure": {"cell": {"a": 8.651}, "sites": [["Ba", "8c", 0.25, 0.25, 0.25], ["Cd", "4a", 0, 0, 0], ["U", "4b", 0.5, 0.5, 0.5], ["O", "24e", 0.2606, 0, 0]], "relaxed_in": "r²SCAN", "starting_structure": "a calculated one from the Materials Project"}, "values": {"refractive_index_at_long_wavelengths": 2.0, "electronic_permittivity": 4.01, "refractive_index_at_589_nm": 2.05, "abbe_number": 33, "onset_of_direct_absorption_at_1_per_μm_eV": 4.41, "onset_above_band_gap_eV": 1.08, "onset_of_direct_absorption_at_10_per_μm_eV": 5.49, "direct_absorption_at_589_nm_per_μm": 0, "efficiency_of_an_ideal_solar_cell_0.5_μm_thick_by_direct_absorption_percent": 0.3}, "ground_state": {"method": "r²SCAN", "program": "dft", "energy_above_hull_meV_per_atom": 20, "magnetic_order": "none"}, "notes_on_the_results": {"notes": ["Every transition is moved up by 1.63 eV, which without the coupling would make the least direct gap 3.66 eV, as in HSE06. The coupling narrows r²SCAN's least direct gap by 0.32 eV, to 1.71 eV, which the shift makes 3.34 eV. It narrows r²SCAN's band gap by 0.33 eV, and the same change turns the 3.66 eV in HSE06 into 3.33 eV.", "Direct absorption that is under 1 per μm, but can still matter in a thick piece, begins at the least direct gap of 3.34 eV.", "Up to 10 eV, the mean ε₂, smoothed, has peaks of 3.3 at 5.9 eV, 5.0 at 7.3 eV, 5.1 at 8.1 eV and 5.2 at 9.1 eV.", "Without the coupling, by the same functional and shift, absorption would reach 1 per μm at 4.60 eV, which is 0.94 eV above its band gap of 3.66 eV; the index at 589 nm would be 2.05; the Abbe number would be 33.5; a film's efficiency would be 0.0%.", "With an empty 5f shell, the real absorption can begin far under HSE06's gap. UO₃'s begins about 1 eV under it (Wei et al., Chem. Sci. 16, 6744, 2025), and uranyl salts absorb from 2.5 eV (Skrodzki et al., Sci. Rep. 8, 11629, 2018), though our HSE06 gives UO₂F₂ a gap of 5.0 eV. r²SCAN misplaces the f levels of uranium, so the transitions from or to them are unreliable.", "The remaining notes are on the crystal's structure and ground state.", "The crystal lies 20 meV per atom above another structure of this formula, one from OQMD in space group C2/m."]}, "run_times": {"this_property": ["HSE06 single point with band energies (10 atoms, 4×4×4 k-mesh, bands at 2 k-points): 28 s on 16 vCPUs (AMD EPYC).", "r²SCAN+SOC single point with band energies (10 atoms, 4×4×4 k-mesh, with a search for the band edges over many further k-points): 30 s on 16 vCPUs (AMD EPYC).", "r²SCAN+SOC single point with independent-particle optics (10 atoms, 5×5×5 k-mesh, 30×30×30 k-mesh for the optics, 112 empty bands): 20 min on 32 vCPUs (AMD EPYC).", "r²SCAN single point with independent-particle optics (10 atoms, 5×5×5 k-mesh, 30×30×30 k-mesh for the optics, 56 empty bands): 2.0 min on 16 vCPUs (AMD EPYC).", "r²SCAN single point with independent-particle optics (10 atoms, 5×5×5 k-mesh, 56 empty bands): 61 s on 4 vCPUs (AMD EPYC).", "Together these used 12 vCPU-hours."]}}